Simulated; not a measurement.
{"formula": "LiScCr2O8", "space_group": "I-4m2", "property": "relaxed structure and formation energy", "method": {"name": "r²SCAN", "program": "dft", "known_error": "On oxides and halides in our tests, it missed measured formation enthalpies by 0.07 eV per atom and volumes by 1% on average. Its competing phases and elements may have used any of our builds. Put on one zero, their energies agreed within 0.13 meV per atom in nine of ten, but about one magnetic run in fifty ended in another state."}, "notes": ["A learned potential took the relaxation's first steps, and DFT finished it. No distortion of lower symmetry was looked for, except any that an order of spins or orbitals brings, so the crystal may be unstable against one.", "The hull is built from a list of measured and predicted phases of these elements, in the same method. Most of those were relaxed by a learned potential and then loosely by DFT, which in a few left the potential's cell as it was.", "In our tests the cohesive energies of 22 transition metals missed by 0.4 eV per atom on average, and a compound carries its elements' errors in proportion.", "A label such as Cr1 counts that element's sites, in the structure's order.", "Our list of phases has no other structure of this formula, so none was compared.", "The gap in r²SCAN is typically 20 to 30% too narrow, by our tests."], "structure": {"cell": {"a": 6.799, "c": 5.966}, "sites": [["Li", "2a", 0, 0, 0], ["Sc", "2c", 0, 0.5, 0.25], ["Cr", "2b", 0, 0, 0.5], ["Cr", "2d", 0, 0.5, 0.75], ["O", "8i", 0.1949, 0, 0.6605], ["O", "8i", 0.3129, 0, 0.0764]], "relaxed_in": "r²SCAN", "before_relaxation": {"source": "a calculated one from the Alexandria database", "space_group": "I-4m2", "cell": {"a": 6.907, "c": 6.027}, "sites": [["Li", "2a", 0, 0, 0], ["Sc", "2c", 0, 0.5, 0.25], ["Cr", "2b", 0, 0, 0.5], ["Cr", "2d", 0, 0.5, 0.75], ["O", "8i", 0.1953, 0, 0.6613], ["O", "8i", 0.3134, 0, 0.0747]]}}, "values": {"formation_energy_eV_per_atom": -2.305, "energy_above_hull_meV_per_atom": 10, "cohesive_energy_eV_per_atom": 5.25, "band_gap_eV": 2.09, "gap_is_direct": true, "least_direct_gap_eV": 2.09, "density_g_per_cm3": 3.42, "volume_Å3_per_atom": 11.49, "magnetic_order": "none", "dimensions_of_bonding": 3, "is_polar": false, "nearest_neighbours_Å": {"Cr–O": 1.63, "Sc–O": 2.14, "Li–O": 2.18}, "neighbours": {"Li": "8 O (4 at 2.18 and 4 at 2.42 Å)", "Sc": "8 O (4 at 2.14 and 4 at 2.33 Å) [ScO₈ triangular dodecahedron]", "Cr1": "4 O at 1.63 Å [CrO₄ tetrahedron]", "Cr2": "4 O at 1.64 Å [CrO₄ tetrahedron, angles 102 to 113°]", "O1": "1 Cr at 1.63 Å, 1 Sc at 2.14 Å (Cr–O–Sc 159°) and 1 Li at 2.42 Å", "O2": "1 Cr at 1.64 Å, 1 Li at 2.18 Å and 1 Sc at 2.33 Å"}, "shortest_distances_of_other_pairs_Å": {"Li–Cr": 2.98, "Sc–Cr": 2.98, "Li–Sc": 3.71, "Cr–Cr": 3.71}, "lowest_mixture_of_other_formulas": [{"formula": "Sc2Cr3O12", "space_group": "R32", "share_of_atoms": 0.708, "formation_energy_eV_per_atom": -2.385, "structure_is_from": "our own calculations"}, {"formula": "Li2CrO4", "space_group": "R-3", "share_of_atoms": 0.292, "formation_energy_eV_per_atom": -2.143, "structure_is_from": "the Materials Project"}], "energy_above_that_mixture_meV_per_atom": 10}, "notes_on_the_results": {"notes": ["Through its 8 O, Li shares edges with 4 Sc and 2 Cr, and corners with 4 Cr. Through its 8 O, Sc shares edges with 4 Li and 2 Cr, and corners with 4 Cr. Through its 4 O, Cr1 shares edges with 2 Li, and corners with 4 Sc. Through its 4 O, Cr2 shares edges with 2 Sc, and corners with 4 Li.", "The formation energy is relative to bcc Li, hcp Sc (ferromagnetic in r²SCAN, unlike the real metal; the moments lower that metal by about 40 meV per Sc atom), antiferromagnetic bcc Cr and O₂ molecules.", "The relaxed crystal is itself among the listed phases, one from Alexandria.", "No moments survive from a start with parallel spins.", "The band gap is direct, at Γ."]}, "run_times": {"relaxation_and_ground_state": ["The learned potential PET-OMat, first guess at the structure, which DFT may not use (12 atoms): 10 s on 4 vCPUs (Intel Xeon).", "r²SCAN single point, 2 runs (12 atoms): 10 s (4×4×4 k-mesh, spin-polarised) and 11 s (256 k-points) on 4 vCPUs (AMD EPYC).", "r²SCAN relaxation (12 atoms, 4×4×4 k-mesh, 6 steps): 9 s on 4 vCPUs (AMD EPYC).", "r²SCAN single point with band energies, 2 runs (12 atoms, 4×4×4 k-mesh): 7 s (bands at 3 k-points) and 9 s (bands at 50 k-points) on 4 vCPUs (AMD EPYC).", "Together these used 3.7 vCPU-minutes."]}}